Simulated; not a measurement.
{"material": "amorphous Ta₀.₉La₀.₁O₂.₄ on GaN", "family": "amorphous insulators on GaN and silicon carbide", "design": {"channel": "GaN", "host": "Ta", "guest": "La", "share": 0.1, "nitrogen": 0}, "what": "one periodic stack of amorphous Ta₀.₉La₀.₁O₂.₄ and GaN(0001), with two interfaces", "formula": "Ga120La3Ta27H18N120O81", "method": "Quenched from the melt with the learned potential PET-MAD, and partly relaxed in r²SCAN with the channel's inner planes held. The barriers use this stack's line-up, HSE06 edges for the channel, and dielectric-dependent PBE0 edges for the vibrating glass. The channel is two mirrored halves, whose backs are capped with hydrogen and face each other across a gap.", "check_against_measurements": {"summary": "Barriers for holes were compared with 18 photoemission values from three groups, mostly of simple oxides on GaN. A change of insulator within one group's values was 0.63 eV off, against 1.03 eV for predicting no change, but among the metal oxides alone it was hardly better than predicting no change. Barriers for electrons failed the same check (1.6 eV off, no better than no change), and oxynitrides, the interface's own dipole and the other properties are unchecked.", "properties": {"barrier for holes": {"bar": "missed, with an error in a change of 0.63 eV, where 0.5 was allowed and predicting no change gives 1.03", "least_change_taken_as_resolved": "0.65 eV"}}, "failed": {"barrier for electrons": "an error in a change of 1.63 eV, against a bar of 0.50 and 1.60 for predicting no change"}}, "known_limit": "Against 12 measured cases on GaN and SiC, ten of this method's conduction edges were within about 0.8 eV, as often high as low. MgO's was about 3 eV too low, and that of an oxide of Al and Ti 1.5 eV too high. So a change in the barrier for electrons between insulators was no better than predicting none.", "caveats": ["By our own rule, a cell is partly crystallised if its cations' strongest Bragg peak is over half a perfect crystal's. Glassy ones have 0.15 to 0.4 of it, and some lie between.", "The hybrid's gaps of these glasses can miss those of real films by about 2 eV either way. Silica's is 9.9 eV against a measured 8.9 (Afanas'ev and Stesmans, 2000), and MgO's barriers on GaN are 2.3 eV for holes and 0.1 for electrons, against a measured 1.2 and 2.8 (Supardan and colleagues, 2019)."], "against_photoemission": "This very pair wasn't compared. In the check's Ta₂O₅ on GaN, the insulator's conduction edge over the channel's valence edge is 0.78 eV above one group's measured value, and the barrier for holes is 0.44 eV above one group's measured value. This design may miss by another amount.", "quench_ps": 13.8, "partly_crystallised": false, "strongest_bragg_peak_of_the_cations": 0.24, "barriers_ev": {"electrons": 1.235, "holes": 1.185}, "r2scan_gap_at_one_k_point_ev": 2.232, "largest_force_left_ev_angstrom": 0.027, "structure_from_learned_potential": {"lattice_angstrom": [[9.567, 5.524, 0.0], [-9.567, 5.524, 0.0], [0.0, 0.0, 46.698]], "sites_fractional": [["Ga", 0.001, 0.5007, 0.6001], ["Ga", 0.1644, 0.8334, 0.6035], ["Ga", 0.0034, 0.0131, 0.6014], ["Ga", 0.1698, 0.3414, 0.5975], ["Ga", 0.3343, 0.6708, 0.5988], ["Ga", 0.3352, 0.1715, 0.6002], ["Ga", 0.5044, 0.5051, 0.6006], ["Ga", 0.6682, 0.8383, 0.6014], ["Ga", 0.502, 0.0048, 0.6], ["Ga", 0.6697, 0.3386, 0.6007], ["Ga", 0.8376, 0.6698, 0.6029], ["Ga", 0.8341, 0.1726, 0.6003], ["N", 0.1667, 0.6703, 0.5871], ["N", 0.3307, 0.9999, 0.5884], ["N", 0.17, 0.1724, 0.5863], ["N", 0.3401, 0.5071, 0.5864], ["N", 0.5034, 0.8376, 0.5863], ["N", 0.5018, 0.3369, 0.5868], ["N", 0.673, 0.6738, 0.588], ["N", 0.8328, 0.0038, 0.5873], ["N", 0.6676, 0.1719, 0.587], ["N", 0.8364, 0.5057, 0.587], ["N", 0.0012, 0.8412, 0.5892], ["N", 0.9998, 0.3371, 0.5853], ["Ga", 0.1663, 0.6674, 0.5454], ["Ga", 0.3322, 0.9991, 0.5459], ["Ga", 0.1669, 0.1666, 0.5449], ["Ga", 0.335, 0.5012, 0.5447], ["Ga", 0.5012, 0.834, 0.545], ["Ga", 0.5004, 0.3338, 0.5452], ["Ga", 0.6682, 0.6681, 0.5458], ["Ga", 0.8331, 0.0002, 0.5455], ["Ga", 0.6671, 0.1677, 0.5453], ["Ga", 0.8337, 0.501, 0.5454], ["Ga", 0.0001, 0.8341, 0.5464], ["Ga", 0.9993, 0.3339, 0.5444], ["N", 0.0, 0.5, 0.5315], ["N", 0.1667, 0.8333, 0.5315], ["N", 0.0, 0.0, 0.5315], ["N", 0.1667, 0.3333, 0.5315], ["N", 0.3333, 0.6667, 0.5315], ["N", 0.3333, 0.1667, 0.5315], ["N", 0.5, 0.5, 0.5315], ["N", 0.6667, 0.8333, 0.5315], ["N", 0.5, 0.0, 0.5315], ["N", 0.6667, 0.3333, 0.5315], ["N", 0.8333, 0.6667, 0.5315], ["N", 0.8333, 0.1667, 0.5315], ["Ga", 0.0, 0.5, 0.4896], ["Ga", 0.1667, 0.8333, 0.4896], ["Ga", 0.0, 0.0, 0.4896], ["Ga", 0.1667, 0.3333, 0.4896], ["Ga", 0.3333, 0.6667, 0.4896], ["Ga", 0.3333, 0.1667, 0.4896], ["Ga", 0.5, 0.5, 0.4896], ["Ga", 0.6667, 0.8333, 0.4896], ["Ga", 0.5, 0.0, 0.4896], ["Ga", 0.6667, 0.3333, 0.4896], ["Ga", 0.8333, 0.6667, 0.4896], ["Ga", 0.8333, 0.1667, 0.4896], ["N", 0.1667, 0.6667, 0.4759], ["N", 0.3333, 1.0, 0.4759], ["N", 0.1667, 0.1667, 0.4759], ["N", 0.3333, 0.5, 0.4759], ["N", 0.5, 0.8333, 0.4759], ["N", 0.5, 0.3333, 0.4759], ["N", 0.6667, 0.6667, 0.4759], ["N", 0.8333, 1.0, 0.4759], ["N", 0.6667, 0.1667, 0.4759], ["N", 0.8333, 0.5, 0.4759], ["N", 0.0, 0.8333, 0.4759], ["N", 1.0, 0.3333, 0.4759], ["Ga", 0.1667, 0.6667, 0.434], ["Ga", 0.3333, 1.0, 0.434], ["Ga", 0.1667, 0.1667, 0.434], ["Ga", 0.3333, 0.5, 0.434], ["Ga", 0.5, 0.8333, 0.434], ["Ga", 0.5, 0.3333, 0.434], ["Ga", 0.6667, 0.6667, 0.434], ["Ga", 0.8333, 1.0, 0.434], ["Ga", 0.6667, 0.1667, 0.434], ["Ga", 0.8333, 0.5, 0.434], ["Ga", 0.0, 0.8333, 0.434], ["Ga", 1.0, 0.3333, 0.434], ["N", 0.0, 0.5, 0.4203], ["N", 0.1667, 0.8333, 0.4203], ["N", 0.0, 0.0, 0.4203], ["N", 0.1667, 0.3333, 0.4203], ["N", 0.3333, 0.6667, 0.4203], ["N", 0.3333, 0.1667, 0.4203], ["N", 0.5, 0.5, 0.4203], ["N", 0.6667, 0.8333, 0.4203], ["N", 0.5, 0.0, 0.4203], ["N", 0.6667, 0.3333, 0.4203], ["N", 0.8333, 0.6667, 0.4203], ["N", 0.8333, 0.1667, 0.4203], ["Ga", 0.0, 0.5, 0.3784], ["Ga", 0.1667, 0.8333, 0.3784], ["Ga", 0.0, 0.0, 0.3784], ["Ga", 0.1667, 0.3333, 0.3784], ["Ga", 0.3333, 0.6667, 0.3784], ["Ga", 0.3333, 0.1667, 0.3784], ["Ga", 0.5, 0.5, 0.3784], ["Ga", 0.6667, 0.8333, 0.3784], ["Ga", 0.5, 0.0, 0.3784], ["Ga", 0.6667, 0.3333, 0.3784], ["Ga", 0.8333, 0.6667, 0.3784], ["Ga", 0.8333, 0.1667, 0.3784], ["N", 0.1667, 0.6667, 0.3647], ["N", 0.3333, 1.0, 0.3647], ["N", 0.1667, 0.1667, 0.3647], ["N", 0.3333, 0.5, 0.3647], ["N", 0.5, 0.8333, 0.3647], ["N", 0.5, 0.3333, 0.3647], ["N", 0.6667, 0.6667, 0.3647], ["N", 0.8333, 1.0, 0.3647], ["N", 0.6667, 0.1667, 0.3647], ["N", 0.8333, 0.5, 0.3647], ["N", 0.0, 0.8333, 0.3647], ["N", 1.0, 0.3333, 0.3647], ["H", 0.3333, 1.0, 0.3428], ["H", 0.1667, 0.1667, 0.3428], ["H", 0.3333, 0.5, 0.3428], ["H", 0.5, 0.8333, 0.3428], ["H", 0.6667, 0.6667, 0.3428], ["H", 0.6667, 0.1667, 0.3428], ["H", 0.8333, 0.5, 0.3428], ["H", 0.0, 0.8333, 0.3428], ["H", 1.0, 0.3333, 0.3428], ["Ga", 0.0, 0.5052, 0.9997], ["Ga", 0.1671, 0.8343, 0.0024], ["Ga", 0.9953, 0.9984, 0.9978], ["Ga", 0.1628, 0.3303, 0.9997], ["Ga", 0.3316, 0.6655, 0.0003], ["Ga", 0.3297, 0.1633, 0.9994], ["Ga", 0.4958, 0.4983, 0.0014], ["Ga", 0.6643, 0.8343, 0.0022], ["Ga", 0.4991, 0.9984, 0.003], ["Ga", 0.6639, 0.3329, 0.0023], ["Ga", 0.8302, 0.6683, 0.9981], ["Ga", 0.8322, 0.1679, 1.0], ["N", 0.1671, 0.6671, 0.0149], ["N", 0.3333, 0.0016, 0.0153], ["N", 0.1629, 0.1628, 0.0129], ["N", 0.3282, 0.4973, 0.0136], ["N", 0.4964, 0.83, 0.0147], ["N", 0.4951, 0.331, 0.0138], ["N", 0.6635, 0.6645, 0.0138], ["N", 0.8331, 0.0021, 0.0141], ["N", 0.6669, 0.1673, 0.0142], ["N", 0.8314, 0.503, 0.013], ["N", 0.997, 0.8335, 0.0127], ["N", 0.9986, 0.337, 0.0132], ["Ga", 0.167, 0.6665, 0.056], ["Ga", 0.3332, 0.0007, 0.0563], ["Ga", 0.166, 0.1656, 0.055], ["Ga", 0.3322, 0.4995, 0.0555], ["Ga", 0.4992, 0.8323, 0.0562], ["Ga", 0.4986, 0.3324, 0.0557], ["Ga", 0.6668, 0.6661, 0.0556], ["Ga", 0.8343, 0.0009, 0.0556], ["Ga", 0.6675, 0.1668, 0.056], ["Ga", 0.834, 0.5015, 0.0552], ["Ga", 0.9991, 0.8337, 0.055], ["Ga", 0.0001, 0.3343, 0.0551], ["N", 0.0, 0.5, 0.0693], ["N", 0.1667, 0.8333, 0.0693], ["N", 0.0, 0.0, 0.0693], ["N", 0.1667, 0.3333, 0.0693], ["N", 0.3333, 0.6667, 0.0693], ["N", 0.3333, 0.1667, 0.0693], ["N", 0.5, 0.5, 0.0693], ["N", 0.6667, 0.8333, 0.0693], ["N", 0.5, 0.0, 0.0693], ["N", 0.6667, 0.3333, 0.0693], ["N", 0.8333, 0.6667, 0.0693], ["N", 0.8333, 0.1667, 0.0693], ["Ga", 0.0, 0.5, 0.1112], ["Ga", 0.1667, 0.8333, 0.1112], ["Ga", 0.0, 0.0, 0.1112], ["Ga", 0.1667, 0.3333, 0.1112], ["Ga", 0.3333, 0.6667, 0.1112], ["Ga", 0.3333, 0.1667, 0.1112], ["Ga", 0.5, 0.5, 0.1112], ["Ga", 0.6667, 0.8333, 0.1112], ["Ga", 0.5, 0.0, 0.1112], ["Ga", 0.6667, 0.3333, 0.1112], ["Ga", 0.8333, 0.6667, 0.1112], ["Ga", 0.8333, 0.1667, 0.1112], ["N", 0.1667, 0.6667, 0.1249], ["N", 0.3333, 1.0, 0.1249], ["N", 0.1667, 0.1667, 0.1249], ["N", 0.3333, 0.5, 0.1249], ["N", 0.5, 0.8333, 0.1249], ["N", 0.5, 0.3333, 0.1249], ["N", 0.6667, 0.6667, 0.1249], ["N", 0.8333, 1.0, 0.1249], ["N", 0.6667, 0.1667, 0.1249], ["N", 0.8333, 0.5, 0.1249], ["N", 0.0, 0.8333, 0.1249], ["N", 1.0, 0.3333, 0.1249], ["Ga", 0.1667, 0.6667, 0.1668], ["Ga", 0.3333, 1.0, 0.1668], ["Ga", 0.1667, 0.1667, 0.1668], ["Ga", 0.3333, 0.5, 0.1668], ["Ga", 0.5, 0.8333, 0.1668], ["Ga", 0.5, 0.3333, 0.1668], ["Ga", 0.6667, 0.6667, 0.1668], ["Ga", 0.8333, 1.0, 0.1668], ["Ga", 0.6667, 0.1667, 0.1668], ["Ga", 0.8333, 0.5, 0.1668], ["Ga", 0.0, 0.8333, 0.1668], ["Ga", 1.0, 0.3333, 0.1668], ["N", 0.0, 0.5, 0.1806], ["N", 0.1667, 0.8333, 0.1806], ["N", 0.0, 0.0, 0.1806], ["N", 0.1667, 0.3333, 0.1806], ["N", 0.3333, 0.6667, 0.1806], ["N", 0.3333, 0.1667, 0.1806], ["N", 0.5, 0.5, 0.1806], ["N", 0.6667, 0.8333, 0.1806], ["N", 0.5, 0.0, 0.1806], ["N", 0.6667, 0.3333, 0.1806], ["N", 0.8333, 0.6667, 0.1806], ["N", 0.8333, 0.1667, 0.1806], ["Ga", 0.0, 0.5, 0.2225], ["Ga", 0.1667, 0.8333, 0.2225], ["Ga", 0.0, 0.0, 0.2225], ["Ga", 0.1667, 0.3333, 0.2225], ["Ga", 0.3333, 0.6667, 0.2225], ["Ga", 0.3333, 0.1667, 0.2225], ["Ga", 0.5, 0.5, 0.2225], ["Ga", 0.6667, 0.8333, 0.2225], ["Ga", 0.5, 0.0, 0.2225], ["Ga", 0.6667, 0.3333, 0.2225], ["Ga", 0.8333, 0.6667, 0.2225], ["Ga", 0.8333, 0.1667, 0.2225], ["N", 0.1667, 0.6667, 0.2362], ["N", 0.3333, 1.0, 0.2362], ["N", 0.1667, 0.1667, 0.2362], ["N", 0.3333, 0.5, 0.2362], ["N", 0.5, 0.8333, 0.2362], ["N", 0.5, 0.3333, 0.2362], ["N", 0.6667, 0.6667, 0.2362], ["N", 0.8333, 1.0, 0.2362], ["N", 0.6667, 0.1667, 0.2362], ["N", 0.8333, 0.5, 0.2362], ["N", 0.0, 0.8333, 0.2362], ["N", 1.0, 0.3333, 0.2362], ["H", 0.3333, 1.0, 0.258], ["H", 0.1667, 0.1667, 0.258], ["H", 0.3333, 0.5, 0.258], ["H", 0.5, 0.8333, 0.258], ["H", 0.6667, 0.6667, 0.258], ["H", 0.6667, 0.1667, 0.258], ["H", 0.8333, 0.5, 0.258], ["H", 0.0, 0.8333, 0.258], ["H", 1.0, 0.3333, 0.258], ["O", 0.2496, 0.3091, 0.7486], ["Ta", 0.9091, 0.9926, 0.8785], ["O", 0.6792, 0.3653, 0.6395], ["O", 0.3616, 0.4291, 0.8538], ["O", 0.8105, 0.7715, 0.7414], ["O", 0.4906, 0.8907, 0.7416], ["O", 0.2889, 0.4065, 0.9067], ["O", 0.1686, 0.6607, 0.6919], ["O", 0.3725, 0.4892, 0.7923], ["O", 0.2812, 0.8494, 0.916], ["O", 0.8147, 0.3775, 0.9111], ["Ta", 0.4927, 0.527, 0.8254], ["O", 0.2848, 0.5968, 0.745], ["O", 0.8578, 0.8008, 0.8961], ["O", 0.3493, 0.6994, 0.6381], ["Ta", 0.6535, 0.4864, 0.6631], ["O", 0.0202, 0.3527, 0.7466], ["O", 0.7202, 0.8619, 0.7876], ["O", 0.5078, 0.3476, 0.6866], ["Ta", 0.8992, 0.2187, 0.7194], ["O", 0.4916, 0.9902, 0.9636], ["O", 0.3594, 0.1047, 0.7134], ["O", 0.7026, 0.6431, 0.6925], ["Ta", 0.6399, 0.3157, 0.9244], ["O", 0.2074, 0.2742, 0.6831], ["O", 0.9171, 0.089, 0.6938], ["Ta", 0.4916, 0.8375, 0.6583], ["Ta", 0.6572, 0.9126, 0.8215], ["O", 0.0994, 0.3281, 0.8011], ["O", 0.4666, 0.4813, 0.962], ["Ta", 0.2027, 0.4215, 0.7668], ["O", 0.5184, 0.9529, 0.8181], ["Ta", 0.5131, 0.055, 0.7245], ["Ta", 0.1825, 0.2984, 0.8725], ["O", 0.5007, 0.1216, 0.7602], ["Ta", 0.1834, 0.6773, 0.9402], ["O", 0.8487, 0.3195, 0.8555], ["O", 0.295, 0.114, 0.795], ["O", 0.5681, 0.4255, 0.9098], ["Ta", 0.8636, 0.6952, 0.8584], ["O", 0.1963, 0.8416, 0.9635], ["Ta", 0.1559, 0.9313, 0.7175], ["O", 0.0721, 0.9822, 0.7442], ["Ta", 0.9848, 0.1747, 0.9377], ["O", 0.7074, 0.1744, 0.7169], ["O", 0.1091, 0.4175, 0.8577], ["Ta", 0.94, 0.2783, 0.8249], ["O", 0.9334, 0.5898, 0.875], ["O", 0.9345, 0.6182, 0.754], ["O", 0.4569, 0.715, 0.6931], ["La", 0.339, 0.9107, 0.7891], ["O", 0.8987, 0.4009, 0.8012], ["O", 0.338, 0.1803, 0.6395], ["O", 0.9079, 0.6688, 0.8192], ["O", 0.2464, 0.8455, 0.7369], ["Ta", 0.1557, 0.0341, 0.8226], ["Ta", 0.9698, 0.5869, 0.7914], ["O", 0.1921, 0.8936, 0.8273], ["O", 0.5938, 0.6914, 0.917], ["Ta", 0.0218, 0.2334, 0.6594], ["O", 0.5051, 0.1363, 0.914], ["O", 0.1562, 0.6604, 0.7929], ["O", 0.0011, 0.0547, 0.6402], ["O", 0.1252, 0.7971, 0.6428], ["O", 0.8687, 0.074, 0.7481], ["O", 0.6583, 0.8449, 0.6431], ["Ta", 0.3642, 0.0033, 0.9412], ["O", 0.8623, 0.1967, 0.6389], ["O", 0.8049, 0.1099, 0.8116], ["O", 0.9964, 0.2982, 0.9071], ["Ta", 0.7809, 0.8205, 0.9372], ["O", 0.9963, 0.7697, 0.7011], ["O", 0.0014, 0.9883, 0.7973], ["O", 0.6546, 0.3328, 0.9628], ["O", 0.8431, 0.6615, 0.6438], ["La", 0.4543, 0.3135, 0.7665], ["O", 0.0226, 0.5572, 0.9615], ["O", 0.9907, 0.1628, 0.8534], ["O", 0.3168, 0.655, 0.9599], ["Ta", 0.975, 0.4369, 0.8848], ["O", 0.849, 0.1781, 0.9605], ["Ta", 0.0205, 0.6397, 0.6661], ["O", 0.3236, 0.1303, 0.9601], ["O", 0.8159, 0.6984, 0.959], ["O", 0.6684, 0.8409, 0.9633], ["O", 0.4299, 0.924, 0.6908], ["O", 0.6757, 0.6032, 0.8532], ["Ta", 0.3302, 0.7328, 0.7166], ["O", 0.5138, 0.9953, 0.6389], ["O", 0.5695, 0.4332, 0.8074], ["O", 0.1349, 0.5763, 0.906], ["Ta", 0.4662, 0.5074, 0.9237], ["O", 0.9742, 0.9015, 0.8511], ["O", 0.1488, 0.0124, 0.6823], ["Ta", 0.8827, 0.9313, 0.7647], ["O", 0.0019, 0.5108, 0.6397], ["O", 0.9908, 0.3416, 0.6888], ["La", 0.871, 0.8722, 0.6722], ["O", 0.1349, 0.2896, 0.9609], ["O", 0.225, 0.1696, 0.8527], ["Ta", 0.7999, 0.6038, 0.7231], ["O", 0.0825, 0.1288, 0.9004], ["O", 0.6563, 0.4556, 0.7402], ["O", 0.8243, 0.9982, 0.9151], ["O", 0.54, 0.5207, 0.6394], ["O", 0.5399, 0.7174, 0.8279], ["O", 0.161, 0.3611, 0.6358], ["Ta", 0.3187, 0.2003, 0.6777], ["O", 0.7394, 0.943, 0.8591], ["O", 0.84, 0.515, 0.6896], ["O", 0.9593, 0.9915, 0.9577]]}, "structure_after_r2scan": {"lattice_angstrom": [[9.567, 5.524, 0.0], [-9.567, 5.524, 0.0], [0.0, 0.0, 46.698]], "sites_fractional": [["Ga", 0.0013, 0.4984, 0.6], ["Ga", 0.1642, 0.8299, 0.6039], ["Ga", 0.0038, 0.0098, 0.6013], ["Ga", 0.1697, 0.3385, 0.5976], ["Ga", 0.3351, 0.6687, 0.5987], ["Ga", 0.3352, 0.1687, 0.6004], ["Ga", 0.5044, 0.5024, 0.6004], ["Ga", 0.6696, 0.8361, 0.6012], ["Ga", 0.5025, 0.0019, 0.6002], ["Ga", 0.6697, 0.3361, 0.6007], ["Ga", 0.8372, 0.6666, 0.6028], ["Ga", 0.8352, 0.1704, 0.6003], ["N", 0.1673, 0.6683, 0.5872], ["N", 0.3309, 0.9971, 0.5886], ["N", 0.1705, 0.1701, 0.5863], ["N", 0.3399, 0.5046, 0.5864], ["N", 0.5043, 0.8354, 0.5862], ["N", 0.5017, 0.3344, 0.5868], ["N", 0.6728, 0.671, 0.5878], ["N", 0.8338, 0.002, 0.5872], ["N", 0.6681, 0.1695, 0.5871], ["N", 0.8367, 0.5033, 0.5869], ["N", 0.0018, 0.8382, 0.5892], ["N", 0.0004, 0.3353, 0.5853], ["Ga", 0.1663, 0.6673, 0.5454], ["Ga", 0.3323, 0.9987, 0.5461], ["Ga", 0.167, 0.1665, 0.5449], ["Ga", 0.3349, 0.5009, 0.5448], ["Ga", 0.5013, 0.8339, 0.545], ["Ga", 0.5003, 0.3334, 0.5453], ["Ga", 0.6682, 0.6678, 0.5458], ["Ga", 0.8332, 0.0001, 0.5455], ["Ga", 0.6671, 0.1673, 0.5454], ["Ga", 0.8338, 0.5008, 0.5454], ["Ga", 0.0002, 0.8338, 0.5465], ["Ga", 0.9994, 0.3337, 0.5445], ["N", 0.0, 0.5, 0.5315], ["N", 0.1667, 0.8333, 0.5315], ["N", 0.0, 0.0, 0.5315], ["N", 0.1667, 0.3333, 0.5315], ["N", 0.3333, 0.6667, 0.5315], ["N", 0.3333, 0.1667, 0.5315], ["N", 0.5, 0.5, 0.5315], ["N", 0.6667, 0.8333, 0.5315], ["N", 0.5, 0.0, 0.5315], ["N", 0.6667, 0.3333, 0.5315], ["N", 0.8333, 0.6667, 0.5315], ["N", 0.8333, 0.1667, 0.5315], ["Ga", 0.0, 0.5, 0.4896], ["Ga", 0.1667, 0.8333, 0.4896], ["Ga", 0.0, 0.0, 0.4896], ["Ga", 0.1667, 0.3333, 0.4896], ["Ga", 0.3333, 0.6667, 0.4896], ["Ga", 0.3333, 0.1667, 0.4896], ["Ga", 0.5, 0.5, 0.4896], ["Ga", 0.6667, 0.8333, 0.4896], ["Ga", 0.5, 0.0, 0.4896], ["Ga", 0.6667, 0.3333, 0.4896], ["Ga", 0.8333, 0.6667, 0.4896], ["Ga", 0.8333, 0.1667, 0.4896], ["N", 0.1667, 0.6667, 0.4759], ["N", 0.3333, 1.0, 0.4759], ["N", 0.1667, 0.1667, 0.4759], ["N", 0.3333, 0.5, 0.4759], ["N", 0.5, 0.8333, 0.4759], ["N", 0.5, 0.3333, 0.4759], ["N", 0.6667, 0.6667, 0.4759], ["N", 0.8333, 1.0, 0.4759], ["N", 0.6667, 0.1667, 0.4759], ["N", 0.8333, 0.5, 0.4759], ["N", 0.0, 0.8333, 0.4759], ["N", 1.0, 0.3333, 0.4759], ["Ga", 0.1667, 0.6667, 0.434], ["Ga", 0.3333, 1.0, 0.434], ["Ga", 0.1667, 0.1667, 0.434], ["Ga", 0.3333, 0.5, 0.434], ["Ga", 0.5, 0.8333, 0.434], ["Ga", 0.5, 0.3333, 0.434], ["Ga", 0.6667, 0.6667, 0.434], ["Ga", 0.8333, 1.0, 0.434], ["Ga", 0.6667, 0.1667, 0.434], ["Ga", 0.8333, 0.5, 0.434], ["Ga", 0.0, 0.8333, 0.434], ["Ga", 1.0, 0.3333, 0.434], ["N", 0.0, 0.5, 0.4203], ["N", 0.1667, 0.8333, 0.4203], ["N", 0.0, 0.0, 0.4203], ["N", 0.1667, 0.3333, 0.4203], ["N", 0.3333, 0.6667, 0.4203], ["N", 0.3333, 0.1667, 0.4203], ["N", 0.5, 0.5, 0.4203], ["N", 0.6667, 0.8333, 0.4203], ["N", 0.5, 0.0, 0.4203], ["N", 0.6667, 0.3333, 0.4203], ["N", 0.8333, 0.6667, 0.4203], ["N", 0.8333, 0.1667, 0.4203], ["Ga", 0.0, 0.5, 0.3784], ["Ga", 0.1667, 0.8333, 0.3784], ["Ga", 0.0, 0.0, 0.3784], ["Ga", 0.1667, 0.3333, 0.3784], ["Ga", 0.3333, 0.6667, 0.3784], ["Ga", 0.3333, 0.1667, 0.3784], ["Ga", 0.5, 0.5, 0.3784], ["Ga", 0.6667, 0.8333, 0.3784], ["Ga", 0.5, 0.0, 0.3784], ["Ga", 0.6667, 0.3333, 0.3784], ["Ga", 0.8333, 0.6667, 0.3784], ["Ga", 0.8333, 0.1667, 0.3784], ["N", 0.1667, 0.6667, 0.3647], ["N", 0.3333, 1.0, 0.3647], ["N", 0.1667, 0.1667, 0.3647], ["N", 0.3333, 0.5, 0.3647], ["N", 0.5, 0.8333, 0.3647], ["N", 0.5, 0.3333, 0.3647], ["N", 0.6667, 0.6667, 0.3647], ["N", 0.8333, 1.0, 0.3647], ["N", 0.6667, 0.1667, 0.3647], ["N", 0.8333, 0.5, 0.3647], ["N", 0.0, 0.8333, 0.3647], ["N", 1.0, 0.3333, 0.3647], ["H", 0.3333, 1.0, 0.3428], ["H", 0.1667, 0.1667, 0.3428], ["H", 0.3333, 0.5, 0.3428], ["H", 0.5, 0.8333, 0.3428], ["H", 0.6667, 0.6667, 0.3428], ["H", 0.6667, 0.1667, 0.3428], ["H", 0.8333, 0.5, 0.3428], ["H", 0.0, 0.8333, 0.3428], ["H", 1.0, 0.3333, 0.3428], ["Ga", 0.9994, 0.5033, 0.9994], ["Ga", 0.1663, 0.8319, 0.0022], ["Ga", 0.9952, 0.9957, 0.9982], ["Ga", 0.1631, 0.3282, 0.9996], ["Ga", 0.3308, 0.6635, 0.0001], ["Ga", 0.329, 0.1607, 0.9992], ["Ga", 0.4962, 0.4961, 0.0013], ["Ga", 0.6639, 0.8321, 0.0019], ["Ga", 0.4985, 0.9964, 0.0024], ["Ga", 0.6637, 0.3304, 0.002], ["Ga", 0.8299, 0.6662, 0.9984], ["Ga", 0.8331, 0.166, 0.9992], ["N", 0.1665, 0.6651, 0.0148], ["N", 0.333, 0.9993, 0.0151], ["N", 0.1628, 0.1608, 0.0131], ["N", 0.3287, 0.4957, 0.0134], ["N", 0.4961, 0.8284, 0.0145], ["N", 0.4951, 0.3283, 0.0138], ["N", 0.6633, 0.6628, 0.0139], ["N", 0.8328, 0.0002, 0.0139], ["N", 0.6673, 0.1646, 0.0139], ["N", 0.8308, 0.5007, 0.013], ["N", 0.9969, 0.8313, 0.0129], ["N", 0.9988, 0.3352, 0.0129], ["Ga", 0.1669, 0.6663, 0.0559], ["Ga", 0.3332, 0.0004, 0.0562], ["Ga", 0.166, 0.1654, 0.055], ["Ga", 0.3322, 0.4994, 0.0554], ["Ga", 0.4991, 0.8322, 0.056], ["Ga", 0.4986, 0.3321, 0.0556], ["Ga", 0.6667, 0.6661, 0.0556], ["Ga", 0.8341, 0.0007, 0.0554], ["Ga", 0.6675, 0.1663, 0.0558], ["Ga", 0.8338, 0.5011, 0.0552], ["Ga", 0.9992, 0.8335, 0.0551], ["Ga", 1.0, 0.3339, 0.055], ["N", 0.0, 0.5, 0.0693], ["N", 0.1667, 0.8333, 0.0693], ["N", 0.0, 0.0, 0.0693], ["N", 0.1667, 0.3333, 0.0693], ["N", 0.3333, 0.6667, 0.0693], ["N", 0.3333, 0.1667, 0.0693], ["N", 0.5, 0.5, 0.0693], ["N", 0.6667, 0.8333, 0.0693], ["N", 0.5, 0.0, 0.0693], ["N", 0.6667, 0.3333, 0.0693], ["N", 0.8333, 0.6667, 0.0693], ["N", 0.8333, 0.1667, 0.0693], ["Ga", 0.0, 0.5, 0.1112], ["Ga", 0.1667, 0.8333, 0.1112], ["Ga", 0.0, 0.0, 0.1112], ["Ga", 0.1667, 0.3333, 0.1112], ["Ga", 0.3333, 0.6667, 0.1112], ["Ga", 0.3333, 0.1667, 0.1112], ["Ga", 0.5, 0.5, 0.1112], ["Ga", 0.6667, 0.8333, 0.1112], ["Ga", 0.5, 0.0, 0.1112], ["Ga", 0.6667, 0.3333, 0.1112], ["Ga", 0.8333, 0.6667, 0.1112], ["Ga", 0.8333, 0.1667, 0.1112], ["N", 0.1667, 0.6667, 0.1249], ["N", 0.3333, 1.0, 0.1249], ["N", 0.1667, 0.1667, 0.1249], ["N", 0.3333, 0.5, 0.1249], ["N", 0.5, 0.8333, 0.1249], ["N", 0.5, 0.3333, 0.1249], ["N", 0.6667, 0.6667, 0.1249], ["N", 0.8333, 1.0, 0.1249], ["N", 0.6667, 0.1667, 0.1249], ["N", 0.8333, 0.5, 0.1249], ["N", 0.0, 0.8333, 0.1249], ["N", 1.0, 0.3333, 0.1249], ["Ga", 0.1667, 0.6667, 0.1668], ["Ga", 0.3333, 1.0, 0.1668], ["Ga", 0.1667, 0.1667, 0.1668], ["Ga", 0.3333, 0.5, 0.1668], ["Ga", 0.5, 0.8333, 0.1668], ["Ga", 0.5, 0.3333, 0.1668], ["Ga", 0.6667, 0.6667, 0.1668], ["Ga", 0.8333, 1.0, 0.1668], ["Ga", 0.6667, 0.1667, 0.1668], ["Ga", 0.8333, 0.5, 0.1668], ["Ga", 0.0, 0.8333, 0.1668], ["Ga", 1.0, 0.3333, 0.1668], ["N", 0.0, 0.5, 0.1806], ["N", 0.1667, 0.8333, 0.1806], ["N", 0.0, 0.0, 0.1806], ["N", 0.1667, 0.3333, 0.1806], ["N", 0.3333, 0.6667, 0.1806], ["N", 0.3333, 0.1667, 0.1806], ["N", 0.5, 0.5, 0.1806], ["N", 0.6667, 0.8333, 0.1806], ["N", 0.5, 0.0, 0.1806], ["N", 0.6667, 0.3333, 0.1806], ["N", 0.8333, 0.6667, 0.1806], ["N", 0.8333, 0.1667, 0.1806], ["Ga", 0.0, 0.5, 0.2225], ["Ga", 0.1667, 0.8333, 0.2225], ["Ga", 0.0, 0.0, 0.2225], ["Ga", 0.1667, 0.3333, 0.2225], ["Ga", 0.3333, 0.6667, 0.2225], ["Ga", 0.3333, 0.1667, 0.2225], ["Ga", 0.5, 0.5, 0.2225], ["Ga", 0.6667, 0.8333, 0.2225], ["Ga", 0.5, 0.0, 0.2225], ["Ga", 0.6667, 0.3333, 0.2225], ["Ga", 0.8333, 0.6667, 0.2225], ["Ga", 0.8333, 0.1667, 0.2225], ["N", 0.1667, 0.6667, 0.2362], ["N", 0.3333, 1.0, 0.2362], ["N", 0.1667, 0.1667, 0.2362], ["N", 0.3333, 0.5, 0.2362], ["N", 0.5, 0.8333, 0.2362], ["N", 0.5, 0.3333, 0.2362], ["N", 0.6667, 0.6667, 0.2362], ["N", 0.8333, 1.0, 0.2362], ["N", 0.6667, 0.1667, 0.2362], ["N", 0.8333, 0.5, 0.2362], ["N", 0.0, 0.8333, 0.2362], ["N", 1.0, 0.3333, 0.2362], ["H", 0.3333, 1.0, 0.258], ["H", 0.1667, 0.1667, 0.258], ["H", 0.3333, 0.5, 0.258], ["H", 0.5, 0.8333, 0.258], ["H", 0.6667, 0.6667, 0.258], ["H", 0.6667, 0.1667, 0.258], ["H", 0.8333, 0.5, 0.258], ["H", 0.0, 0.8333, 0.258], ["H", 1.0, 0.3333, 0.258], ["O", 0.2582, 0.2915, 0.7486], ["Ta", 0.9124, 0.9787, 0.8791], ["O", 0.6797, 0.3597, 0.6393], ["O", 0.3602, 0.4166, 0.8541], ["O", 0.8216, 0.764, 0.7406], ["O", 0.4974, 0.874, 0.7418], ["O", 0.2994, 0.3908, 0.9074], ["O", 0.178, 0.6494, 0.6917], ["O", 0.3786, 0.4714, 0.7926], ["O", 0.2735, 0.8406, 0.9157], ["O", 0.8162, 0.3403, 0.9111], ["Ta", 0.4957, 0.5116, 0.8263], ["O", 0.2932, 0.5793, 0.7449], ["O", 0.8581, 0.7875, 0.8976], ["O", 0.3534, 0.6917, 0.6379], ["Ta", 0.6534, 0.4812, 0.6627], ["O", 0.03, 0.3401, 0.7466], ["O", 0.7295, 0.848, 0.7877], ["O", 0.5093, 0.3412, 0.6862], ["Ta", 0.9039, 0.2052, 0.7202], ["O", 0.4861, 0.9836, 0.9631], ["O", 0.3661, 0.0913, 0.7125], ["O", 0.7083, 0.6332, 0.6928], ["Ta", 0.6448, 0.2999, 0.9243], ["O", 0.2088, 0.2649, 0.683], ["O", 0.9178, 0.0767, 0.6938], ["Ta", 0.4963, 0.8294, 0.6581], ["Ta", 0.6645, 0.8981, 0.8212], ["O", 0.1058, 0.311, 0.801], ["O", 0.4722, 0.4732, 0.9621], ["Ta", 0.2101, 0.4035, 0.7666], ["O", 0.5273, 0.9397, 0.817], ["Ta", 0.5164, 0.0388, 0.7253], ["Ta", 0.1839, 0.2858, 0.874], ["O", 0.498, 0.1038, 0.7607], ["Ta", 0.1796, 0.6691, 0.9399], ["O", 0.8539, 0.3099, 0.8548], ["O", 0.3004, 0.1025, 0.7973], ["O", 0.5889, 0.4238, 0.9103], ["Ta", 0.8638, 0.679, 0.86], ["O", 0.1902, 0.8343, 0.9632], ["Ta", 0.1655, 0.9206, 0.7177], ["O", 0.0846, 0.9676, 0.7457], ["Ta", 0.9914, 0.164, 0.938], ["O", 0.7111, 0.1581, 0.7187], ["O", 0.1122, 0.4054, 0.8574], ["Ta", 0.9486, 0.2658, 0.825], ["O", 0.9272, 0.5699, 0.8776], ["O", 0.9356, 0.6037, 0.755], ["O", 0.4637, 0.7029, 0.6925], ["La", 0.3415, 0.8971, 0.7902], ["O", 0.9065, 0.3861, 0.8006], ["O", 0.3375, 0.172, 0.6396], ["O", 0.9112, 0.6519, 0.8213], ["O", 0.2581, 0.8343, 0.7363], ["Ta", 0.1615, 0.0188, 0.8249], ["Ta", 0.9716, 0.5725, 0.7924], ["O", 0.2008, 0.8803, 0.8296], ["O", 0.5955, 0.6826, 0.9171], ["Ta", 0.0223, 0.2229, 0.6595], ["O", 0.4978, 0.1274, 0.9136], ["O", 0.1583, 0.6506, 0.7934], ["O", 0.0033, 0.0455, 0.6403], ["O", 0.1261, 0.7881, 0.6432], ["O", 0.8852, 0.0636, 0.7488], ["O", 0.6631, 0.8389, 0.6427], ["Ta", 0.3573, 0.9956, 0.9409], ["O", 0.8642, 0.1882, 0.6388], ["O", 0.8141, 0.0959, 0.812], ["O", 0.0155, 0.2866, 0.9054], ["Ta", 0.7789, 0.8118, 0.9374], ["O", 0.0053, 0.7584, 0.7012], ["O", 0.0094, 0.9666, 0.7987], ["O", 0.6553, 0.3197, 0.9627], ["O", 0.8406, 0.6551, 0.6433], ["La", 0.4623, 0.3008, 0.7685], ["O", 0.018, 0.5489, 0.9611], ["O", 0.9945, 0.1483, 0.8542], ["O", 0.3143, 0.6513, 0.96], ["Ta", 0.9761, 0.4208, 0.8849], ["O", 0.8538, 0.1713, 0.9597], ["Ta", 0.0289, 0.6302, 0.6671], ["O", 0.3182, 0.1228, 0.9602], ["O", 0.8166, 0.6927, 0.9594], ["O", 0.6662, 0.8349, 0.9631], ["O", 0.4381, 0.9124, 0.691], ["O", 0.6768, 0.5904, 0.8546], ["Ta", 0.34, 0.7179, 0.7171], ["O", 0.5143, 0.9858, 0.6388], ["O", 0.5778, 0.4206, 0.8092], ["O", 0.1357, 0.5643, 0.9061], ["Ta", 0.4767, 0.4964, 0.9237], ["O", 0.9792, 0.8858, 0.8529], ["O", 0.1509, 0.0039, 0.6833], ["Ta", 0.8945, 0.9186, 0.7654], ["O", 0.0043, 0.5033, 0.6396], ["O", 0.9895, 0.3287, 0.6893], ["La", 0.8794, 0.8622, 0.6728], ["O", 0.1391, 0.2841, 0.9611], ["O", 0.2274, 0.1561, 0.8549], ["Ta", 0.8061, 0.5917, 0.7233], ["O", 0.0847, 0.1103, 0.9019], ["O", 0.6591, 0.4457, 0.7401], ["O", 0.8255, 0.9887, 0.9152], ["O", 0.5396, 0.515, 0.6392], ["O", 0.545, 0.702, 0.827], ["O", 0.16, 0.3512, 0.6358], ["Ta", 0.3209, 0.1918, 0.678], ["O", 0.7439, 0.9256, 0.8589], ["O", 0.8464, 0.5062, 0.6897], ["O", 0.9622, 0.9845, 0.958]]}, "definitions": "The barrier for holes is the channel's valence edge less the insulator's, and that for electrons is the insulator's conduction edge less the channel's. By our own rule, the glass's valence edge passes over one filled level for every 20 anions, which in oxides usually puts it 0.2 to 0.7 eV under the highest, and with nitrogen can put it further. Its conduction edge passes over up to as many empty levels that are spread over fewer than ten atoms.", "run_times": ["r²SCAN and HSE06 on the channel's crystal (4 atoms): 11 s on 16 vCPUs (Intel Xeon).", "melt, quench and vibrations of the glass with PET-MAD, 6 runs (102 atoms): 1,970 to 2,643 s each on 4 vCPUs (AMD EPYC).", "r²SCAN relaxation of the glass in the DFT code, 6 runs (102 atoms): 142 to 890 s each on 16 vCPUs (AMD EPYC, Intel Xeon).", "levels of the glass in the DFT code, once with HSE06 and twice with dielectric-dependent PBE0, 6 runs (102 atoms): 246 to 553 s each on 16 vCPUs (AMD EPYC).", "melt and quench of the insulator on the channel with PET-MAD, 10 runs (279 atoms): 1,236 to 3,667 s each on 16 vCPUs (AMD EPYC).", "r²SCAN relaxation of the stack in the DFT code, 10 runs (369 atoms): 382 to 1,884 s each on 16 vCPUs (AMD EPYC, Intel Xeon)."]}